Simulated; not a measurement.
{"material": "amorphous SiO₂/largely crystalline HfO₂ with an oxide layer of 75% Pr and 25% Zr", "family": "dipole layers between amorphous silica and largely crystalline hafnia", "design": {"dopant": "Zr", "codopant": "Pr", "share": 75}, "added_cations_1e14_per_cm2": {"Pr": 5.44, "Zr": 1.81}, "method": "Learned potentials made this structure. NEP89 quenched the two films, and PET-MAD relaxed them, and then, with every mass set to 25 u, melted the middle of the stack at 5000 K, held it at 3200 K for 4.5 ps, cooled it to 1400 K in 9 ps and then to 100 K, and relaxed it. r²SCAN in our DFT code at 500 eV (PAW, Γ point, dipole correction) then relaxed it for up to 12 steps, towards 0.12 eV/Å. Atoms tagged 0 stayed where the potentials put them, and those tagged 2 moved as one body. The undoped stacks' and crystalline oxides' values were calculated beforehand in our DFT code, with the same PAW files. A threshold shift is the vacuum step of a blank, which is the same stack with a layer of HfO₂, less this stack's. The learned potential is poor for open 4f shells, so it melted La in place of Pr, and only the DFT relaxation tells the two apart. There Pr is trivalent, with its 4f electrons held in the core, so their levels are left out of the gap.", "check_against_measurements": "This method missed its check: for six elements, differences between mean shifts were 0.32 V off, where 0.25 was allowed and predicting no change gives 0.44. That supports a large change's direction, and not its size. The other quantities are unchecked. No measured shift was compared for Pr. No measured shift was compared for Zr.", "limits": "There is no silicon channel, gate metal or fixed charge, and the layer was put at the interface by hand. The potentials have no explicit long-range electrostatics. PET-MAD's energies favour large dipoles more than r²SCAN's do, so it probably exaggerates differences between layers. The slab's free faces can set its gap. The melt's height is fixed by an assumed volume for each oxide, which the added thickness mostly repeats.", "note": "This is one small glass. Its step scatters from glass to glass by 0.6 to 1.2 V, depending on the layer, so only the mean of many is a prediction. A state's shares are as our DFT code divides it among the atoms, and another division would give other shares.", "caution": "Some of these results are doubtful; see the notes after them.", "zero_of_the_shifts": "The blank only adds HfO₂ to HfO₂, which should shift nothing, yet its vacuum step lies 0.26 ± 0.05 V from that of the stack with no layer, for an unknown cause. So the zero of these shifts is unsure by about that much, and those from the blank were mostly more negative than the measured ones.", "threshold_shift_of_all_cells_V": {"mean": -0.411, "standard_error": 0.062, "cells": 128, "mean_from_the_stack_with_no_layer": -0.146}, "r2SCAN": {"vacuum_step_hafnia_less_silica_eV": -0.802, "slab_gap_eV": 4.061, "highest_filled_state_shares": {"O": 0.95, "Si": 0.0, "Hf": 0.03, "Zr": 0.0, "Pr": 0.02}, "lowest_empty_state_shares": {"O": 0.53, "Si": 0.03, "Hf": 0.18, "Zr": 0.03, "Pr": 0.23}, "threshold_shift_V": 0.028, "largest_force_left_eV_per_angstrom": 0.876, "dopants": {"Pr": {"effective_coordination_number": 5.58, "oxygen_bond_angstrom": 2.397, "share_of_its_oxygens_on_Si": 0.29, "share_of_its_oxygens_on_Hf": 0.68}, "Zr": {"effective_coordination_number": 5.68, "oxygen_bond_angstrom": 2.088, "share_of_its_oxygens_on_Si": 0.25, "share_of_its_oxygens_on_Hf": 0.75}}, "Si_O_Si_bridges": 43, "oxygens_on_one_Si": 9, "O_O_bonds": 0}, "structure_from_the_learned_potentials": {"cell_angstrom": [10.5, 10.5, 29.0], "elements": "O O O O O O Si O O O O Si O Si O O O O O O Si Si O O O Si O O Si Si O O Si O O O Si Si O O O Si O Si O Si O O O O O Si Si Si O O Si Si O Si O Si O Si O O O Si O O O Si O O O Hf O O O Hf Hf Hf O O O Hf Hf O O O O O O O O O O O Hf O O Hf O Hf O Hf O O Hf Hf O O Hf O O Hf Hf Hf O O O O O Hf Hf Hf O O O O O O Hf O O O Hf Hf O O Hf Hf O O O Zr Pr O O O Pr O O Pr O O Zr O Pr Pr O O Pr O O", "tags": "100011010110110101000100011010111101001101001011100110001101101100100010121122221211212212122221111112212112212121122112222121111212211211122212111111111111111111111", "positions_angstrom": [[9.588, 6.373, 13.217], [0.661, 9.747, 8.05], [6.392, 0.08, 5.785], [7.056, 6.276, 7.675], [8.331, 0.431, 11.429], [6.582, 4.461, 9.546], [3.548, 4.322, 8.297], [4.204, 1.306, 13.276], [1.014, 5.761, 5.427], [1.732, 9.282, 10.484], [6.338, 6.93, 14.091], [2.032, 4.522, 5.726], [7.256, 5.275, 16.372], [5.553, 8.126, 8.465], [0.21, 8.219, 5.932], [8.517, 2.026, 9.304], [8.786, 9.761, 6.775], [3.588, 5.457, 9.412], [6.623, 9.384, 8.2], [3.448, 2.837, 8.944], [7.683, 5.137, 8.606], [6.638, 8.546, 14.196], [4.848, 4.446, 7.328], [6.923, 8.059, 5.85], [3.56, 4.6, 5.074], [10.39, 5.686, 9.353], [5.079, 5.026, 11.448], [0.083, 6.417, 7.839], [1.517, 10.401, 9.311], [8.781, 2.547, 7.8], [7.299, 9.015, 12.796], [3.416, 7.194, 11.253], [4.004, 10.32, 13.808], [0.19, 0.636, 16.216], [0.452, 0.403, 5.672], [9.488, 10.29, 13.768], [10.4, 6.648, 6.229], [6.131, 1.59, 6.353], [0.43, 4.118, 9.615], [1.315, 7.79, 12.639], [1.228, 3.154, 5.277], [0.665, 2.818, 10.662], [7.602, 1.926, 6.912], [0.953, 1.858, 6.238], [0.384, 6.532, 10.659], [5.069, 4.354, 5.721], [8.783, 5.767, 9.586], [4.368, 7.903, 7.541], [6.946, 2.708, 11.365], [2.431, 1.623, 6.848], [10.278, 2.245, 7.292], [8.702, 9.715, 12.446], [8.334, 1.94, 10.904], [3.51, 1.493, 8.04], [5.62, 2.829, 5.401], [5.017, 1.381, 7.506], [10.334, 7.213, 12.064], [6.583, 4.307, 11.172], [8.871, 6.285, 5.742], [4.465, 6.265, 10.482], [0.914, 1.342, 9.878], [7.275, 6.494, 6.084], [9.715, 2.615, 11.502], [2.473, 8.449, 11.654], [2.263, 4.556, 7.338], [8.531, 4.134, 7.668], [5.624, 7.284, 9.871], [10.399, 9.663, 6.605], [6.222, 5.468, 5.329], [3.064, 0.186, 8.849], [3.398, 9.343, 12.612], [7.186, 9.444, 6.664], [4.246, 7.593, 16.146], [3.986, 10.413, 23.913], [0.451, 9.599, 19.99], [9.275, 8.292, 19.8], [9.223, 2.766, 21.912], [7.482, 7.973, 23.868], [7.488, 10.416, 23.916], [5.734, 4.014, 23.496], [5.682, 2.628, 19.828], [7.485, 1.356, 22.391], [7.122, 3.98, 19.405], [7.464, 1.571, 20.277], [3.984, 2.72, 23.863], [0.503, 0.436, 18.322], [3.989, 6.6, 22.39], [9.236, 0.236, 22.102], [4.036, 9.236, 19.593], [3.983, 5.164, 23.921], [2.296, 1.698, 18.04], [2.229, 2.76, 21.911], [0.489, 5.16, 23.926], [9.23, 8.014, 21.91], [5.738, 0.237, 22.099], [0.184, 7.924, 15.931], [9.34, 9.62, 18.008], [9.444, 4.549, 18.679], [2.419, 2.8, 19.798], [7.529, 6.807, 20.25], [4.159, 4.02, 19.81], [5.738, 9.265, 23.488], [5.731, 2.764, 21.908], [3.852, 5.665, 18.665], [7.484, 5.165, 23.925], [9.038, 2.948, 19.773], [7.789, 0.617, 16.326], [0.479, 2.718, 23.866], [9.232, 4.015, 23.5], [5.803, 8.219, 19.707], [5.737, 5.484, 22.106], [3.93, 1.543, 20.275], [7.485, 6.604, 22.396], [1.935, 9.535, 17.967], [6.116, 9.317, 17.983], [2.239, 9.262, 23.488], [0.489, 6.598, 22.393], [7.523, 0.251, 18.351], [1.718, 3.078, 11.842], [2.245, 8.009, 21.904], [7.478, 2.722, 23.868], [3.992, 7.971, 23.861], [9.237, 5.488, 22.113], [2.192, 8.375, 19.708], [3.985, 1.351, 22.388], [7.894, 5.279, 14.014], [0.465, 6.966, 20.124], [7.558, 9.391, 19.999], [2.107, 4.27, 18.326], [0.494, 7.968, 23.86], [5.944, 1.611, 18.133], [2.237, 5.482, 22.103], [9.236, 9.267, 23.493], [9.194, 1.66, 18.348], [8.956, 7.119, 18.14], [0.487, 10.409, 23.919], [7.574, 5.692, 18.376], [2.945, 3.082, 16.649], [3.942, 6.813, 20.319], [2.234, 0.234, 22.1], [0.484, 1.35, 22.393], [2.235, 4.014, 23.496], [2.952, 10.072, 15.027], [5.738, 8.013, 21.904], [4.364, 1.944, 16.006], [9.392, 9.522, 15.885], [0.381, 6.024, 17.678], [2.4, 6.97, 18.191], [8.766, 3.566, 14.588], [5.688, 6.551, 18.386], [10.458, 2.053, 14.304], [4.402, 4.534, 16.952], [9.568, 8.593, 11.659], [4.106, 10.201, 17.251], [5.372, 9.566, 14.38], [7.724, 8.575, 15.366], [5.104, 5.936, 15.511], [1.835, 3.215, 15.054], [3.628, 3.523, 13.21], [2.272, 7.794, 15.01], [3.454, 5.599, 14.447], [6.0, 4.251, 14.256], [6.665, 2.636, 15.934], [0.529, 1.978, 20.108], [7.611, 5.086, 12.074]]}, "structure_after_r2SCAN": {"cell_angstrom": [10.5, 10.5, 29.0], "elements": "O O O O O O Si O O O O Si O Si O O O O O O Si Si O O O Si O O Si Si O O Si O O O Si Si O O O Si O Si O Si O O O O O Si Si Si O O Si Si O Si O Si O Si O O O Si O O O Si O O O Hf O O O Hf Hf Hf O O O Hf Hf O O O O O O O O O O O Hf O O Hf O Hf O Hf O O Hf Hf O O Hf O O Hf Hf Hf O O O O O Hf Hf Hf O O O O O O Hf O O O Hf Hf O O Hf Hf O O O Zr Pr O O O Pr O O Pr O O Zr O Pr Pr O O Pr O O", "tags": "100011010110110101000100011010111101001101001011100110001101101100100010121122221211212212122221111112212112212121122112222121111212211211122212111111111111111111111", "positions_angstrom": [[9.548, 6.598, 13.13], [0.661, 9.747, 8.05], [6.392, 0.08, 5.785], [7.056, 6.276, 7.675], [8.245, 0.498, 11.255], [6.55, 4.483, 9.518], [3.548, 4.322, 8.297], [4.429, 1.365, 12.779], [1.014, 5.761, 5.427], [1.764, 9.324, 10.497], [6.199, 7.154, 13.828], [2.032, 4.522, 5.726], [7.199, 5.756, 16.032], [5.531, 8.159, 8.463], [0.21, 8.219, 5.932], [8.467, 2.08, 9.282], [8.786, 9.761, 6.775], [3.547, 5.497, 9.384], [6.623, 9.384, 8.2], [3.448, 2.837, 8.944], [7.683, 5.137, 8.606], [6.654, 8.712, 13.963], [4.848, 4.446, 7.328], [6.923, 8.059, 5.85], [3.56, 4.6, 5.074], [10.389, 5.708, 9.345], [5.017, 5.063, 11.404], [0.083, 6.417, 7.839], [1.514, 10.408, 9.302], [8.781, 2.547, 7.8], [7.365, 9.039, 12.559], [3.441, 7.268, 11.273], [4.13, 10.554, 13.628], [0.02, 1.126, 15.902], [0.452, 0.403, 5.672], [9.428, 10.521, 13.566], [10.4, 6.648, 6.229], [6.131, 1.59, 6.353], [0.43, 4.141, 9.573], [1.322, 7.84, 12.658], [1.228, 3.154, 5.277], [0.638, 2.826, 10.587], [7.602, 1.926, 6.912], [0.953, 1.858, 6.238], [0.4, 6.579, 10.63], [5.069, 4.354, 5.721], [8.787, 5.78, 9.569], [4.346, 7.954, 7.537], [6.947, 2.831, 11.402], [2.431, 1.623, 6.848], [10.278, 2.245, 7.292], [8.725, 9.835, 12.269], [8.272, 2.032, 10.866], [3.51, 1.493, 8.04], [5.62, 2.829, 5.401], [5.017, 1.381, 7.506], [10.367, 7.361, 11.986], [6.55, 4.413, 11.155], [8.871, 6.285, 5.742], [4.43, 6.307, 10.454], [0.871, 1.349, 9.819], [7.275, 6.494, 6.084], [9.675, 2.679, 11.432], [2.474, 8.497, 11.684], [2.263, 4.556, 7.338], [8.531, 4.134, 7.668], [5.605, 7.303, 9.851], [10.399, 9.663, 6.605], [6.222, 5.468, 5.329], [3.064, 0.186, 8.849], [3.268, 9.402, 12.753], [7.186, 9.444, 6.664], [4.075, 7.533, 16.119], [3.833, 11.241, 23.497], [0.322, 10.401, 19.638], [9.118, 9.061, 19.431], [9.069, 3.595, 21.496], [7.329, 8.801, 23.452], [7.335, 11.244, 23.5], [5.58, 4.842, 23.08], [5.494, 3.588, 19.402], [7.332, 2.184, 21.975], [7.027, 4.832, 19.157], [7.283, 2.381, 19.873], [3.831, 3.548, 23.447], [0.341, 1.237, 17.957], [3.835, 7.429, 21.974], [9.082, 1.065, 21.686], [3.879, 10.107, 19.34], [3.83, 5.992, 23.505], [2.14, 2.588, 17.626], [2.075, 3.588, 21.494], [0.336, 5.988, 23.51], [9.077, 8.842, 21.494], [5.584, 1.066, 21.682], [0.117, 8.517, 15.738], [9.181, 10.398, 17.784], [9.31, 5.31, 18.318], [2.28, 3.709, 19.353], [7.458, 7.609, 19.88], [3.944, 4.949, 19.45], [5.585, 10.094, 23.072], [5.578, 3.592, 21.492], [3.774, 6.576, 18.102], [7.33, 5.993, 23.509], [8.881, 3.708, 19.368], [7.623, 1.026, 15.982], [0.326, 3.546, 23.45], [9.079, 4.843, 23.084], [5.625, 9.01, 19.349], [5.584, 6.313, 21.69], [3.764, 2.425, 19.811], [7.332, 7.432, 21.98], [1.836, 10.417, 17.634], [5.878, 10.136, 17.671], [2.086, 10.091, 23.072], [0.336, 7.426, 21.977], [7.359, 0.978, 18.091], [1.659, 3.04, 11.782], [2.091, 8.838, 21.488], [7.325, 3.55, 23.452], [3.839, 8.799, 23.445], [9.084, 6.316, 21.697], [2.068, 9.215, 19.34], [3.832, 2.18, 21.972], [7.869, 5.619, 13.83], [0.319, 7.75, 19.718], [7.384, 10.174, 19.68], [2.04, 5.162, 17.753], [0.341, 8.797, 23.444], [5.808, 2.39, 17.796], [2.084, 6.31, 21.687], [9.083, 10.095, 23.077], [8.954, 2.469, 17.869], [8.777, 7.927, 17.734], [0.334, 11.238, 23.503], [7.475, 6.452, 18.02], [2.839, 3.958, 16.131], [3.781, 7.641, 19.851], [2.08, 1.062, 21.684], [0.331, 2.178, 21.977], [2.082, 4.842, 23.08], [3.197, 10.627, 14.969], [5.585, 8.841, 21.488], [4.244, 2.713, 15.494], [9.174, 10.01, 15.703], [0.263, 6.808, 17.432], [2.246, 7.892, 17.758], [8.667, 3.91, 14.4], [5.67, 7.353, 18.102], [10.336, 2.388, 13.941], [4.632, 4.964, 16.916], [9.685, 8.763, 11.514], [3.932, 11.344, 17.19], [5.432, 9.735, 14.142], [7.701, 8.753, 15.156], [5.09, 6.072, 15.251], [1.696, 3.362, 14.632], [3.588, 3.478, 13.124], [2.253, 8.54, 15.097], [3.291, 5.418, 14.643], [5.938, 4.527, 13.959], [6.689, 3.124, 15.687], [0.364, 2.811, 19.662], [7.59, 5.318, 11.9]]}, "notes_on_the_results": {"known_limit": "Where our DFT code holds a lanthanide's 4f shell in the core, it uses pslibrary's PAW files with an added f projector. That projector was set by agreement with VASP, so a repeat in VASP isn't wholly independent. "}, "run_times": ["melt and quench of 2 cells with the learned potential PET-MAD, 64 runs (165 atoms): 2,134 to 5,197 s each on 4 vCPUs (AMD EPYC, Intel Xeon).", "r²SCAN relaxation in our DFT code, 128 runs (165 atoms): 143 to 984 s each on 16 vCPUs (AMD EPYC, Intel Xeon).", "HSE06 single point in our DFT code, 4 runs (165 atoms): 661 to 1,002 s each on 16 vCPUs (AMD EPYC, Intel Xeon)."]}